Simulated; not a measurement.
{"formula": "La5Rh3Ga2", "space_group": "I2_13", "property": "relaxed structure and formation energy", "method": {"name": "r²SCAN", "program": "dft", "known_error": "On alloys and other crystals with few anions or none in our tests, it missed measured formation enthalpies by 0.05 eV per atom and volumes by 1.5% on average. Its competing phases and elements may have used any of our builds. Put on one zero, their energies agreed within 0.13 meV per atom in nine of ten, but about one magnetic run in fifty ended in another state."}, "notes": ["A learned potential took the relaxation's first steps, and DFT finished it. No distortion of lower symmetry was looked for, except any that an order of spins or orbitals brings, so the crystal may be unstable against one.", "The hull is built from a list of measured and predicted phases of these elements, in the same method. Most of those were relaxed by a learned potential and then loosely by DFT, which in a few left the potential's cell as it was.", "In our tests the cohesive energies of 22 transition metals missed by 0.4 eV per atom on average, and a compound carries its elements' errors in proportion.", "The states at the Fermi level are averaged over about 0.1 eV.", "A label such as La1 counts that element's sites, in the structure's order.", "The formation energy is relative to double hcp La, fcc Rh and α-Ga.", "Our list of phases has no other structure of this formula, so none was compared."], "caution": "Some of these results are doubtful; see the notes after them.", "values": {"formation_energy_eV_per_atom": -0.767, "energy_above_hull_meV_per_atom": 0, "cohesive_energy_eV_per_atom": 4.93, "band_gap_eV": 0.0, "states_at_fermi_level_per_eV_per_atom": 1.08, "unenhanced_sommerfeld_coefficient_mJ_per_K2_per_mol_of_atoms": 2.54, "density_g_per_cm3": 7.65, "volume_Å3_per_atom": 24.8, "magnetic_order": "ferromagnetic", "kind_of_order_is_decided_in_this_method": false, "net_moment_μB_per_formula_unit": 0.85, "dimensions_of_bonding": 3, "is_polar": false, "nearest_neighbours_Å": {"Rh–Ga": 2.68, "La–Rh": 2.83}, "neighbours": {"La1": "3 Rh at 2.95 Å, 1 Ga at 3.25 Å and 9 La (3 at 3.55, 3 at 3.79 and 3 at 3.81 Å)", "La2": "4 Rh (2 at 2.83 and 2 at 3.42 Å, the nearest two 158° apart), 4 Ga (2 at 3.29 and 2 at 3.35 Å) and 8 La (2 at 3.79, 2 at 3.81 and 4 at 3.95 Å)", "Rh": "2 Ga at 2.68 Å and 6 La (2 at 2.83, 2 at 2.95 and 2 at 3.42 Å)", "Ga": "3 Rh at 2.68 Å and 7 La (1 at 3.25, 3 at 3.29 and 3 at 3.35 Å)"}, "lowest_mixture_of_other_formulas": [{"formula": "La4Rh3", "space_group": "I-43d", "share_of_atoms": 0.42, "formation_energy_eV_per_atom": -0.736, "structure_is_from": "the Materials Project"}, {"formula": "La3Rh2Ga2", "space_group": "Pbcm", "share_of_atoms": 0.42, "formation_energy_eV_per_atom": -0.822, "structure_is_from": "the Materials Project"}, {"formula": "LaGa", "space_group": "Cmcm", "share_of_atoms": 0.16, "formation_energy_eV_per_atom": -0.69, "structure_is_from": "the Materials Project"}], "energy_above_that_mixture_meV_per_atom": -3}, "structure": {"cell": {"a": 9.973}, "sites": [["La", "8a", 0.1094, 0.1094, 0.1094], ["La", "12b", 0.4469, 0, 0.25], ["Rh", "12b", 0.8733, 0, 0.25], ["Ga", "8a", 0.2975, 0.2975, 0.2975]], "relaxed_in": "r²SCAN", "before_relaxation": {"source": "a guess, made by putting other elements into another crystal's structure, and relaxing or resizing it with learned potentials", "space_group": "I2_13", "cell": {"a": 9.932}, "sites": [["La", "8a", 0.1075, 0.1075, 0.1075], ["La", "12b", 0.4463, 0, 0.25], ["Rh", "12b", 0.8728, 0, 0.25], ["Ga", "8a", 0.2929, 0.2929, 0.2929]]}}, "notes_on_the_results": {"notes": ["The relaxed crystal is itself among the listed phases, one built by analogy with a form of La₅Ru₃Al₂.", "The magnetic order is undecided, since the lowest states are too close to rank with confidence. DFT often gives a metal weak moments that the real one lacks, so this one's may not be real."]}, "run_times": {"relaxation_and_ground_state": ["The learned potential PET-MAD, first guess at the structure, which DFT may not use (20 atoms): 7 s on 4 vCPUs (AMD EPYC).", "r²SCAN single point, 6 runs (20 atoms): from 23 s (4×4×4 k-mesh, light settings) to 1.9 min (4×4×4 k-mesh, spin-polarised, light settings) on 4 vCPUs (Intel Xeon), summing to 7.1 min.", "r²SCAN single point, 5 runs (20 atoms): from 16 s (6×6×6 k-mesh) to 99 s (6×6×6 k-mesh, spin-polarised) on 16 vCPUs, summing to 4.7 min.", "r²SCAN relaxation (20 atoms, 5×5×5 k-mesh, spin-polarised, 4 steps): 63 s on 16 vCPUs (Intel Xeon).", "r²SCAN single point with band energies (20 atoms, 6×6×6 k-mesh, bands at 35 k-points, spin-polarised): 48 s on 16 vCPUs (AMD EPYC).", "Together these used 2.2 vCPU-hours."]}}